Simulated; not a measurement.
{"material": "amorphous Ta₀.₉La₀.₁O₂.₄ on GaSb", "family": "amorphous insulators on silicon, germanium and other cubic channels", "design": {"channel": "GaSb", "host": "Ta", "guest": "La", "share": 0.1, "nitrogen": 0}, "what": "one periodic stack of amorphous Ta₀.₉La₀.₁O₂.₄ and GaSb(001), with two interfaces", "formula": "Ga48La4Ta38O113Sb40", "method": "A stack is periodic, with two abrupt interfaces on GaSb(001), and has no native oxide, interlayer, hydrogen or fixed charge. Both of the channel's faces end in Ga. The insulator has just enough extra anions to take the electrons of the faces' cut bonds. The insulator was melted and quenched between the faces by the learned potential PET-MAD, with every mass set to 25 u, under restraints that keep the channel whole, its back bonds free of anions, the anions apart and the film unpolarised. Then r²SCAN relaxed it for up to about eight steps at one k-point, with the channel's inner planes held, and lined up the two sides by the potentials at their atoms. The insulator's edges are medians over 6 cells of the glass alone, which PET-MAD quenched and r²SCAN relaxed. They are from PBE0 with 1/ε∞ of exact exchange, in one snapshot of PET-MAD's zero-point and 300 K vibrations. The channel's edges are HSE06's at r²SCAN's lattice, with the valence edge raised as spin–orbit coupling raises r²SCAN's. The code is our DFT code, but for the channel's lattice and spin–orbit shift and the glass's ε∞, which are VASP's.", "check_against_measurements": {"summary": "This method failed its check, against internal photoemission from one group on 12 channels and photoemission from seven groups on silicon. Between channels, a change in the insulator's conduction edge over the channel's valence edge was 0.68 eV off (root mean square), where 0.5 was allowed and predicting no change gives 0.70. A change of insulator was 0.69 eV off for electrons, against 0.64, and 0.87 for holes, against 0.92. Without silica, both were about twice as far off as predicting no change. Against internal photoemission, the conduction edges of insulators other than silica lay 0.5 eV too low on silicon, on average, and 0.5 eV too high on germanium. Barriers for holes were 0.7 eV too high on average, and Al₂O₃'s and HfO₂'s on silicon 0.9 to 2.3 eV too high. Nine of the alloy channels weren't compared, SiGe among them. The channel's gap, which the barrier for electrons subtracts, is unchecked, as are the density, the permittivity and the bonds.", "properties": {}}, "caveats": ["The potential feels no long-range field, and it sets where the ions near the interface end up, and so the interface's dipole. Melting eight pairs again in r²SCAN moved their mean barriers by up to 0.7 eV, and the standard errors leave that out.", "A stack has a gap if r²SCAN gives it over 0.3 eV at its one k-point. The others are averaged in, and the mean is unsound if they are the majority.", "By our own rule, a cell is partly crystallised if its cations' strongest Bragg peak is over half a perfect crystal's. Glassy ones have 0.15 to 0.4 of it, and some lie between.", "The hybrid's gaps of these glasses can miss those of real films by about 2 eV either way. Silica's is 9.9 eV against a measured 8.9 (Afanas'ev and Stesmans, 2000)."], "this_stack": {"electron_barrier_ev": 1.746, "hole_barrier_ev": 3.31, "r2scan_gap_at_one_k_point_ev": 1.135}, "mean_of_all_stacks": {"electron_barrier_ev": 1.323, "hole_barrier_ev": 3.733, "percent_with_a_gap": 100.0}, "partly_crystallised": false, "strongest_bragg_peak_of_the_cations": 0.198, "mean_atom_of_the_channel_faces": {"bonds_to_insulator_anions": 2.062, "bonds_to_insulator_cations": 0.062, "bonds_along_the_face": 0.0, "share_with_under_four_bonds": 0.0}, "largest_force_left_ev_angstrom": 0.412, "quench_ps": 13.8, "structure_from_learned_potential": {"lattice_angstrom": [[12.272, 0.0, 0.0], [0.0, 12.272, 0.0], [0.0, 0.0, 34.271]], "sites_fractional": [["Ga", 0.9678, 0.9857, 0.4487], ["Ga", 0.2699, 0.2534, 0.4375], ["Ga", 0.9515, 0.4675, 0.4513], ["Ga", 0.2761, 0.7891, 0.4505], ["Ga", 0.4698, 0.9944, 0.4406], ["Ga", 0.7495, 0.2869, 0.4489], ["Ga", 0.4622, 0.4624, 0.4501], ["Ga", 0.7717, 0.7952, 0.4551], ["Sb", 0.1165, 0.3782, 0.4062], ["Sb", 0.3661, 0.1169, 0.3912], ["Sb", 0.1184, 0.8756, 0.4058], ["Sb", 0.3672, 0.625, 0.409], ["Sb", 0.6207, 0.3892, 0.4004], ["Sb", 0.8616, 0.1314, 0.4061], ["Sb", 0.6257, 0.8798, 0.4054], ["Sb", 0.8663, 0.6307, 0.4093], ["Ga", 0.9972, 0.2471, 0.3605], ["Ga", 0.236, 0.9872, 0.3551], ["Ga", 0.998, 0.7447, 0.361], ["Ga", 0.2451, 0.4995, 0.3602], ["Ga", 0.5033, 0.2525, 0.3567], ["Ga", 0.7488, 0.0021, 0.3592], ["Ga", 0.5014, 0.747, 0.3614], ["Ga", 0.7535, 0.5086, 0.3586], ["Sb", 0.125, 0.125, 0.3133], ["Sb", 0.375, 0.375, 0.3133], ["Sb", 0.125, 0.625, 0.3133], ["Sb", 0.375, 0.875, 0.3133], ["Sb", 0.625, 0.125, 0.3133], ["Sb", 0.875, 0.375, 0.3133], ["Sb", 0.625, 0.625, 0.3133], ["Sb", 0.875, 0.875, 0.3133], ["Ga", 0.0, 0.0, 0.2686], ["Ga", 0.25, 0.25, 0.2686], ["Ga", 0.0, 0.5, 0.2686], ["Ga", 0.25, 0.75, 0.2686], ["Ga", 0.5, 0.0, 0.2686], ["Ga", 0.75, 0.25, 0.2686], ["Ga", 0.5, 0.5, 0.2686], ["Ga", 0.75, 0.75, 0.2686], ["Sb", 0.125, 0.375, 0.2238], ["Sb", 0.375, 0.125, 0.2238], ["Sb", 0.125, 0.875, 0.2238], ["Sb", 0.375, 0.625, 0.2238], ["Sb", 0.625, 0.375, 0.2238], ["Sb", 0.875, 0.125, 0.2238], ["Sb", 0.625, 0.875, 0.2238], ["Sb", 0.875, 0.625, 0.2238], ["Ga", 0.0, 0.25, 0.179], ["Ga", 0.25, 0.0, 0.179], ["Ga", 0.0, 0.75, 0.179], ["Ga", 0.25, 0.5, 0.179], ["Ga", 0.5, 0.25, 0.179], ["Ga", 0.75, 0.0, 0.179], ["Ga", 0.5, 0.75, 0.179], ["Ga", 0.75, 0.5, 0.179], ["Sb", 0.125, 0.125, 0.1343], ["Sb", 0.375, 0.375, 0.1343], ["Sb", 0.125, 0.625, 0.1343], ["Sb", 0.375, 0.875, 0.1343], ["Sb", 0.625, 0.125, 0.1343], ["Sb", 0.875, 0.375, 0.1343], ["Sb", 0.625, 0.625, 0.1343], ["Sb", 0.875, 0.875, 0.1343], ["Ga", 0.0069, 0.9944, 0.0881], ["Ga", 0.2553, 0.2467, 0.0905], ["Ga", 0.0087, 0.4897, 0.0913], ["Ga", 0.2512, 0.7509, 0.0865], ["Ga", 0.5019, 0.9928, 0.0872], ["Ga", 0.7544, 0.2474, 0.0896], ["Ga", 0.5016, 0.4941, 0.0878], ["Ga", 0.7496, 0.7508, 0.0905], ["Sb", 0.1527, 0.3891, 0.0494], ["Sb", 0.3857, 0.1289, 0.0421], ["Sb", 0.1425, 0.8891, 0.0401], ["Sb", 0.3765, 0.6166, 0.0416], ["Sb", 0.6319, 0.3675, 0.043], ["Sb", 0.8774, 0.1211, 0.0454], ["Sb", 0.6304, 0.8686, 0.0418], ["Sb", 0.8814, 0.6231, 0.0514], ["Ga", 0.034, 0.2433, 0.0166], ["Ga", 0.2398, 0.0582, 0.9907], ["Ga", 0.9877, 0.7682, 0.0106], ["Ga", 0.2671, 0.5134, 0.9852], ["Ga", 0.5525, 0.2059, 0.998], ["Ga", 0.7548, 0.9992, 0.998], ["Ga", 0.5189, 0.7229, 0.9988], ["Ga", 0.74, 0.524, 0.0067], ["Ta", 0.1174, 0.6402, 0.9366], ["La", 0.2034, 0.8478, 0.6302], ["O", 0.4498, 0.2521, 0.5462], ["O", 0.6867, 0.9112, 0.7676], ["O", 0.1772, 0.816, 0.8162], ["O", 0.6908, 0.983, 0.8571], ["O", 0.0239, 0.5312, 0.8211], ["Ta", 0.3281, 0.8353, 0.9264], ["Ta", 0.3411, 0.8877, 0.5272], ["O", 0.5044, 0.8913, 0.5316], ["Ta", 0.0658, 0.0927, 0.6225], ["Ta", 0.3691, 0.0831, 0.7801], ["O", 0.3241, 0.8527, 0.5783], ["O", 0.8186, 0.5, 0.9591], ["Ta", 0.0086, 0.4043, 0.5411], ["O", 0.3083, 0.9444, 0.7765], ["O", 0.0748, 0.2806, 0.5225], ["Ta", 0.0366, 0.622, 0.6842], ["O", 0.5866, 0.8735, 0.6942], ["O", 0.8956, 0.3362, 0.6735], ["O", 0.3596, 0.5586, 0.5659], ["O", 0.7035, 0.2404, 0.6208], ["Ta", 0.4629, 0.9519, 0.6858], ["O", 0.676, 0.0958, 0.7071], ["Ta", 0.2212, 0.5439, 0.6046], ["O", 0.1054, 0.1194, 0.5702], ["Ta", 0.8353, 0.3164, 0.6193], ["Ta", 0.6376, 0.1285, 0.6534], ["O", 0.0473, 0.7589, 0.6657], ["Ta", 0.8951, 0.3787, 0.9376], ["O", 0.0704, 0.1728, 0.6752], ["O", 0.7924, 0.9726, 0.9431], ["O", 0.7401, 0.0307, 0.6374], ["Ta", 0.1502, 0.1322, 0.5172], ["Ta", 0.7287, 0.4721, 0.7704], ["O", 0.4538, 0.4299, 0.5043], ["O", 0.8142, 0.9125, 0.7081], ["O", 0.8784, 0.8665, 0.9957], ["O", 0.2024, 0.3902, 0.8122], ["O", 0.4405, 0.5836, 0.8337], ["O", 0.7326, 0.3864, 0.8185], ["Ta", 0.702, 0.7919, 0.7298], ["O", 0.6957, 0.5204, 0.714], ["O", 0.0576, 0.5163, 0.9074], ["O", 0.9832, 0.726, 0.9562], ["O", 0.6368, 0.2655, 0.4869], ["Ta", 0.6012, 0.216, 0.7371], ["O", 0.4428, 0.7936, 0.9587], ["Ta", 0.4907, 0.2407, 0.4929], ["O", 0.0927, 0.7192, 0.8871], ["O", 0.6083, 0.1902, 0.861], ["O", 0.4297, 0.0457, 0.7274], ["O", 0.8776, 0.4968, 0.7552], ["O", 0.3934, 0.9438, 0.884], ["O", 0.2904, 0.986, 0.9453], ["O", 0.0215, 0.3354, 0.9674], ["Ta", 0.9909, 0.1385, 0.8552], ["O", 0.7662, 0.6272, 0.8833], ["O", 0.2798, 0.38, 0.5853], ["O", 0.6918, 0.7565, 0.5001], ["Ta", 0.48, 0.5887, 0.6079], ["O", 0.8869, 0.1425, 0.727], ["O", 0.7462, 0.7269, 0.6777], ["O", 0.8774, 0.8873, 0.4705], ["O", 0.3536, 0.5936, 0.6379], ["Ta", 0.9423, 0.6192, 0.7852], ["O", 0.1769, 0.6766, 0.5925], ["O", 0.8874, 0.4102, 0.8826], ["O", 0.0384, 0.6335, 0.7396], ["O", 0.6231, 0.603, 0.9811], ["O", 0.4146, 0.4327, 0.898], ["O", 0.4874, 0.0275, 0.8126], ["O", 0.8443, 0.1469, 0.8556], ["O", 0.5085, 0.047, 0.644], ["O", 0.7283, 0.747, 0.9398], ["O", 0.0535, 0.0636, 0.4852], ["Ta", 0.6588, 0.6034, 0.9239], ["Ta", 0.1204, 0.2365, 0.9316], ["Ta", 0.8545, 0.8274, 0.9403], ["O", 0.5098, 0.2581, 0.9489], ["Ta", 0.7704, 0.4824, 0.8595], ["O", 0.2558, 0.0149, 0.5247], ["O", 0.8998, 0.5814, 0.6684], ["O", 0.9092, 0.8314, 0.8892], ["O", 0.6891, 0.3342, 0.7465], ["La", 0.7186, 0.1351, 0.913], ["O", 0.0072, 0.9842, 0.856], ["O", 0.6281, 0.7396, 0.8333], ["O", 0.2357, 0.5407, 0.8602], ["O", 0.2748, 0.1818, 0.9414], ["O", 0.1235, 0.5738, 0.9865], ["O", 0.8601, 0.3632, 0.4701], ["O", 0.5761, 0.7247, 0.7498], ["Ta", 0.6195, 0.7984, 0.5452], ["O", 0.1413, 0.1249, 0.8899], ["O", 0.185, 0.3475, 0.9023], ["O", 0.5579, 0.2454, 0.6856], ["O", 0.3528, 0.8617, 0.6722], ["O", 0.5428, 0.6856, 0.5699], ["O", 0.289, 0.0542, 0.8343], ["O", 0.2559, 0.1905, 0.7737], ["O", 0.1988, 0.0359, 0.6355], ["Ta", 0.6239, 0.0835, 0.8258], ["O", 0.882, 0.972, 0.788], ["Ta", 0.3085, 0.8851, 0.8308], ["O", 0.7937, 0.2806, 0.9492], ["O", 0.4161, 0.7907, 0.8098], ["O", 0.7176, 0.8448, 0.5811], ["Ta", 0.5276, 0.682, 0.8023], ["O", 0.6977, 0.1276, 0.7777], ["O", 0.2011, 0.9076, 0.8797], ["O", 0.2611, 0.7741, 0.5044], ["O", 0.7648, 0.4566, 0.6309], ["O", 0.0492, 0.3011, 0.8421], ["O", 0.2059, 0.7753, 0.9499], ["O", 0.3805, 0.8953, 0.4642], ["O", 0.9775, 0.222, 0.909], ["O", 0.2585, 0.2099, 0.4887], ["O", 0.878, 0.3717, 0.5689], ["O", 0.3394, 0.7396, 0.8819], ["La", 0.7919, 0.8313, 0.8294], ["O", 0.9362, 0.2011, 0.6161], ["Ta", 0.9759, 0.2463, 0.7062], ["Ta", 0.3815, 0.307, 0.9266], ["O", 0.5955, 0.6029, 0.6433], ["O", 0.0589, 0.3181, 0.7452], ["Ta", 0.1133, 0.4492, 0.8576], ["O", 0.0452, 0.142, 0.802], ["O", 0.8041, 0.579, 0.8145], ["O", 0.275, 0.5824, 0.9337], ["O", 0.9708, 0.7518, 0.8163], ["Ta", 0.3718, 0.58, 0.8825], ["Ta", 0.0664, 0.8374, 0.8557], ["O", 0.0934, 0.4721, 0.5781], ["Ta", 0.406, 0.4021, 0.5582], ["O", 0.1128, 0.1472, 0.9825], ["O", 0.5225, 0.6306, 0.9073], ["O", 0.8134, 0.7213, 0.7592], ["O", 0.3815, 0.1955, 0.8828], ["O", 0.4861, 0.0959, 0.4809], ["O", 0.0049, 0.5038, 0.5008], ["O", 0.5146, 0.4417, 0.5949], ["O", 0.4842, 0.2084, 0.7709], ["O", 0.4156, 0.3094, 0.4478], ["O", 0.6027, 0.5446, 0.7858], ["O", 0.1422, 0.54, 0.6559], ["La", 0.8313, 0.8735, 0.6393], ["Ta", 0.7988, 0.0173, 0.749], ["O", 0.6498, 0.1037, 0.98], ["Ta", 0.1327, 0.2685, 0.7913], ["O", 0.3165, 0.3778, 0.9701], ["Ta", 0.2954, 0.0722, 0.8921], ["Ta", 0.7361, 0.57, 0.6671], ["O", 0.664, 0.4582, 0.899], ["O", 0.9963, 0.9603, 0.6228]]}, "structure_after_r2scan": {"lattice_angstrom": [[12.272, 0.0, 0.0], [0.0, 12.272, 0.0], [0.0, 0.0, 34.271]], "sites_fractional": [["Ga", 0.9702, 0.9843, 0.4485], ["Ga", 0.2719, 0.2497, 0.4391], ["Ga", 0.9582, 0.4704, 0.4494], ["Ga", 0.2746, 0.7906, 0.4477], ["Ga", 0.4726, 0.9985, 0.4411], ["Ga", 0.7598, 0.2933, 0.4529], ["Ga", 0.4622, 0.4614, 0.4517], ["Ga", 0.7765, 0.7934, 0.4524], ["Sb", 0.1202, 0.3757, 0.4068], ["Sb", 0.3699, 0.1196, 0.3912], ["Sb", 0.1185, 0.8783, 0.4045], ["Sb", 0.3689, 0.6237, 0.4095], ["Sb", 0.626, 0.3916, 0.4031], ["Sb", 0.8636, 0.1347, 0.4083], ["Sb", 0.6269, 0.8827, 0.4058], ["Sb", 0.8684, 0.6306, 0.4082], ["Ga", 0.9981, 0.2471, 0.3606], ["Ga", 0.2387, 0.9901, 0.3549], ["Ga", 0.999, 0.7457, 0.36], ["Ga", 0.2458, 0.4993, 0.36], ["Ga", 0.5073, 0.2564, 0.3575], ["Ga", 0.7508, 0.0057, 0.3596], ["Ga", 0.5031, 0.748, 0.3616], ["Ga", 0.7539, 0.5091, 0.3582], ["Sb", 0.125, 0.125, 0.3133], ["Sb", 0.375, 0.375, 0.3133], ["Sb", 0.125, 0.625, 0.3133], ["Sb", 0.375, 0.875, 0.3133], ["Sb", 0.625, 0.125, 0.3133], ["Sb", 0.875, 0.375, 0.3133], ["Sb", 0.625, 0.625, 0.3133], ["Sb", 0.875, 0.875, 0.3133], ["Ga", 0.0, 0.0, 0.2686], ["Ga", 0.25, 0.25, 0.2686], ["Ga", 0.0, 0.5, 0.2686], ["Ga", 0.25, 0.75, 0.2686], ["Ga", 0.5, 0.0, 0.2686], ["Ga", 0.75, 0.25, 0.2686], ["Ga", 0.5, 0.5, 0.2686], ["Ga", 0.75, 0.75, 0.2686], ["Sb", 0.125, 0.375, 0.2238], ["Sb", 0.375, 0.125, 0.2238], ["Sb", 0.125, 0.875, 0.2238], ["Sb", 0.375, 0.625, 0.2238], ["Sb", 0.625, 0.375, 0.2238], ["Sb", 0.875, 0.125, 0.2238], ["Sb", 0.625, 0.875, 0.2238], ["Sb", 0.875, 0.625, 0.2238], ["Ga", 0.0, 0.25, 0.179], ["Ga", 0.25, 0.0, 0.179], ["Ga", 0.0, 0.75, 0.179], ["Ga", 0.25, 0.5, 0.179], ["Ga", 0.5, 0.25, 0.179], ["Ga", 0.75, 0.0, 0.179], ["Ga", 0.5, 0.75, 0.179], ["Ga", 0.75, 0.5, 0.179], ["Sb", 0.125, 0.125, 0.1343], ["Sb", 0.375, 0.375, 0.1343], ["Sb", 0.125, 0.625, 0.1343], ["Sb", 0.375, 0.875, 0.1343], ["Sb", 0.625, 0.125, 0.1343], ["Sb", 0.875, 0.375, 0.1343], ["Sb", 0.625, 0.625, 0.1343], ["Sb", 0.875, 0.875, 0.1343], ["Ga", 0.0033, 0.9963, 0.0878], ["Ga", 0.2568, 0.2467, 0.0904], ["Ga", 0.0048, 0.4946, 0.091], ["Ga", 0.2534, 0.7489, 0.0859], ["Ga", 0.4997, 0.9949, 0.0865], ["Ga", 0.7545, 0.2472, 0.0893], ["Ga", 0.5003, 0.4942, 0.0872], ["Ga", 0.7494, 0.7525, 0.0896], ["Sb", 0.1478, 0.3878, 0.0493], ["Sb", 0.3806, 0.1286, 0.0404], ["Sb", 0.136, 0.8857, 0.0398], ["Sb", 0.371, 0.6096, 0.0388], ["Sb", 0.6322, 0.3683, 0.0427], ["Sb", 0.8723, 0.1198, 0.0426], ["Sb", 0.6294, 0.8716, 0.04], ["Sb", 0.8802, 0.6266, 0.0486], ["Ga", 0.0272, 0.2457, 0.0151], ["Ga", 0.2244, 0.0504, 0.9936], ["Ga", 0.9855, 0.7681, 0.006], ["Ga", 0.2462, 0.5068, 0.9837], ["Ga", 0.5429, 0.2159, 0.997], ["Ga", 0.7372, 0.0121, 0.9933], ["Ga", 0.5157, 0.7238, 0.9993], ["Ga", 0.7397, 0.523, 0.0052], ["Ta", 0.1161, 0.6426, 0.9329], ["La", 0.2253, 0.8151, 0.6249], ["O", 0.4546, 0.2524, 0.5486], ["O", 0.6837, 0.9514, 0.7644], ["O", 0.1738, 0.8222, 0.8169], ["O", 0.692, 0.009, 0.8469], ["O", 0.035, 0.5414, 0.8183], ["Ta", 0.3221, 0.841, 0.9279], ["Ta", 0.3411, 0.8864, 0.5238], ["O", 0.506, 0.8923, 0.5246], ["Ta", 0.0771, 0.0882, 0.624], ["Ta", 0.3612, 0.0856, 0.7781], ["O", 0.3468, 0.8265, 0.5728], ["O", 0.8114, 0.4979, 0.9565], ["Ta", 0.9991, 0.3994, 0.5334], ["O", 0.2958, 0.9511, 0.7765], ["O", 0.0698, 0.2771, 0.5164], ["Ta", 0.0309, 0.6261, 0.6815], ["O", 0.5829, 0.9186, 0.6911], ["O", 0.9241, 0.3903, 0.6691], ["O", 0.3459, 0.5533, 0.563], ["O", 0.7014, 0.2754, 0.6244], ["Ta", 0.4514, 0.9772, 0.6803], ["O", 0.6793, 0.1325, 0.701], ["Ta", 0.2049, 0.5391, 0.5996], ["O", 0.0988, 0.1375, 0.5726], ["Ta", 0.8377, 0.3471, 0.6217], ["Ta", 0.623, 0.1594, 0.6496], ["O", 0.0768, 0.7567, 0.6666], ["Ta", 0.8976, 0.3808, 0.9335], ["O", 0.1016, 0.1774, 0.6712], ["O", 0.7765, 0.9755, 0.9401], ["O", 0.7086, 0.0544, 0.6282], ["Ta", 0.1478, 0.1291, 0.5186], ["Ta", 0.7291, 0.4982, 0.7669], ["O", 0.4544, 0.4269, 0.5065], ["O", 0.806, 0.9413, 0.7036], ["O", 0.887, 0.8765, 0.9902], ["O", 0.2006, 0.3981, 0.8033], ["O", 0.456, 0.6038, 0.8353], ["O", 0.7237, 0.4093, 0.8141], ["Ta", 0.6908, 0.8268, 0.7275], ["O", 0.6966, 0.548, 0.7101], ["O", 0.0695, 0.5108, 0.903], ["O", 0.9776, 0.7256, 0.9519], ["O", 0.6425, 0.2705, 0.4889], ["Ta", 0.5987, 0.2397, 0.7344], ["O", 0.4344, 0.7993, 0.9607], ["Ta", 0.4965, 0.2451, 0.4949], ["O", 0.0852, 0.7231, 0.8851], ["O", 0.6045, 0.2034, 0.8527], ["O", 0.4065, 0.057, 0.7244], ["O", 0.8777, 0.5148, 0.7522], ["O", 0.386, 0.9498, 0.8854], ["O", 0.2791, 0.9896, 0.9464], ["O", 0.0196, 0.3455, 0.9686], ["Ta", 0.0052, 0.155, 0.8549], ["O", 0.7548, 0.6403, 0.8814], ["O", 0.2774, 0.3776, 0.5894], ["O", 0.6957, 0.7526, 0.4967], ["Ta", 0.4663, 0.6046, 0.6032], ["O", 0.8921, 0.1669, 0.7169], ["O", 0.7227, 0.7583, 0.6751], ["O", 0.8809, 0.8841, 0.4696], ["O", 0.3348, 0.6273, 0.6306], ["Ta", 0.9535, 0.6259, 0.7854], ["O", 0.1542, 0.6679, 0.5846], ["O", 0.8791, 0.4282, 0.8799], ["O", 0.0387, 0.6386, 0.7371], ["O", 0.6196, 0.6025, 0.9814], ["O", 0.4147, 0.4441, 0.897], ["O", 0.4759, 0.0281, 0.8118], ["O", 0.86, 0.1601, 0.8618], ["O", 0.4882, 0.0822, 0.641], ["O", 0.7275, 0.7477, 0.9423], ["O", 0.054, 0.0567, 0.4872], ["Ta", 0.6561, 0.608, 0.9244], ["Ta", 0.1345, 0.2634, 0.9342], ["Ta", 0.8501, 0.8335, 0.9379], ["O", 0.4883, 0.2833, 0.9521], ["Ta", 0.7631, 0.4985, 0.857], ["O", 0.2489, 0.009, 0.5304], ["O", 0.8882, 0.6295, 0.6638], ["O", 0.9066, 0.8441, 0.8863], ["O", 0.6745, 0.3653, 0.7426], ["La", 0.7091, 0.1367, 0.9057], ["O", 0.0104, 0.9965, 0.8522], ["O", 0.6312, 0.7717, 0.8305], ["O", 0.2481, 0.5459, 0.855], ["O", 0.2776, 0.1841, 0.9385], ["O", 0.1101, 0.5779, 0.9831], ["O", 0.8716, 0.3686, 0.4765], ["O", 0.5625, 0.7649, 0.7484], ["Ta", 0.6155, 0.7956, 0.5394], ["O", 0.1345, 0.1325, 0.8933], ["O", 0.2063, 0.3403, 0.8888], ["O", 0.5355, 0.2644, 0.6859], ["O", 0.3658, 0.8641, 0.6665], ["O", 0.5372, 0.6782, 0.5611], ["O", 0.2797, 0.0621, 0.8351], ["O", 0.2545, 0.1979, 0.7714], ["O", 0.1981, 0.0063, 0.63], ["Ta", 0.6122, 0.1012, 0.8156], ["O", 0.8902, 0.9958, 0.7796], ["Ta", 0.3015, 0.8949, 0.8318], ["O", 0.8009, 0.2757, 0.9417], ["O", 0.4093, 0.8034, 0.8109], ["O", 0.7052, 0.843, 0.5781], ["Ta", 0.5304, 0.7091, 0.801], ["O", 0.7068, 0.1583, 0.7728], ["O", 0.1937, 0.9153, 0.8809], ["O", 0.257, 0.7764, 0.5015], ["O", 0.7656, 0.4859, 0.6287], ["O", 0.0474, 0.3137, 0.8351], ["O", 0.1987, 0.7781, 0.9493], ["O", 0.3738, 0.9026, 0.4626], ["O", 0.9996, 0.2658, 0.9048], ["O", 0.2575, 0.2004, 0.4898], ["O", 0.8793, 0.369, 0.5695], ["O", 0.3338, 0.7481, 0.8823], ["La", 0.7982, 0.8598, 0.8215], ["O", 0.9249, 0.2177, 0.6342], ["Ta", 0.9846, 0.259, 0.6905], ["Ta", 0.3733, 0.3117, 0.9194], ["O", 0.5818, 0.6225, 0.6389], ["O", 0.0603, 0.3175, 0.7352], ["Ta", 0.1309, 0.4481, 0.8538], ["O", 0.0484, 0.15, 0.8], ["O", 0.8121, 0.5962, 0.8123], ["O", 0.2715, 0.5856, 0.9323], ["O", 0.9712, 0.7649, 0.813], ["Ta", 0.3768, 0.5922, 0.8816], ["Ta", 0.0608, 0.8473, 0.8555], ["O", 0.0894, 0.4601, 0.5711], ["Ta", 0.402, 0.3992, 0.5608], ["O", 0.1145, 0.1575, 0.9803], ["O", 0.5181, 0.6417, 0.9104], ["O", 0.7959, 0.7534, 0.7562], ["O", 0.388, 0.1951, 0.8817], ["O", 0.4887, 0.1013, 0.4813], ["O", 0.0142, 0.5115, 0.4976], ["O", 0.5026, 0.4532, 0.5977], ["O", 0.4955, 0.2016, 0.7723], ["O", 0.4159, 0.3095, 0.4501], ["O", 0.6083, 0.5794, 0.7815], ["O", 0.1307, 0.5375, 0.6507], ["La", 0.8058, 0.9018, 0.6338], ["Ta", 0.8045, 0.0502, 0.7429], ["O", 0.636, 0.1164, 0.9745], ["Ta", 0.1263, 0.2767, 0.7834], ["O", 0.256, 0.368, 0.9591], ["Ta", 0.2873, 0.0763, 0.8931], ["Ta", 0.7257, 0.6024, 0.6631], ["O", 0.657, 0.4682, 0.8963], ["O", 0.975, 0.9801, 0.6241]]}, "definitions": "The barrier for holes is the channel's valence edge less the insulator's, and that for electrons is the insulator's conduction edge less the channel's. By our own rule, the glass's valence edge passes over one filled level for every 20 anions, which in oxides usually puts it 0.2 to 0.7 eV under the highest, and with nitrogen can put it further. Its conduction edge passes over up to as many empty levels that are spread over fewer than ten atoms.", "run_times": ["r²SCAN and HSE06 on the channel's crystal in our DFT code (8 atoms): 64 s on 16 vCPUs (AMD EPYC).", "melt, quench and vibrations of the glass with PET-MAD, 6 runs (102 atoms): 1,970 to 2,643 s each on 4 vCPUs (AMD EPYC).", "r²SCAN relaxation of the glass in our DFT code, 6 runs (102 atoms): 142 to 890 s each on 16 vCPUs (AMD EPYC, Intel Xeon).", "levels of the glass in our DFT code, once with HSE06 and twice with dielectric-dependent PBE0, 6 runs (102 atoms): 246 to 553 s each on 16 vCPUs (AMD EPYC).", "melt and quench of the insulator on the channel with PET-MAD, 10 runs (243 atoms): 782 to 2,846 s each on 16 vCPUs (AMD EPYC, Intel Xeon).", "r²SCAN relaxation of the stack in our DFT code, 10 runs (243 atoms): 350 to 1,229 s each on 16 vCPUs (AMD EPYC, Intel Xeon)."]}